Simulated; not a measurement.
{"formula": "Cs2Na(CO3)2", "space_group": "R-3m", "property": "plasma frequency and Fermi velocity", "method": {"name": "r²SCAN", "program": "The DFT code and BoltzTraP2 26.3.1", "known_error": "In our tests on 28 metals, its plasma frequencies missed the measured ones by 13% in the median and were mostly too high, most of all in the magnets Fe and FeSn, at 1.7 and 2.6 times the measured."}, "notes": ["BoltzTraP2 interpolated the bands from 366 irreducible k-points. The sums over the Fermi surface are at 300 K, without spin–orbit coupling. The plasma frequency is Drude's, unscreened. All electrons are taken to have one mean free path λ, which isn't calculated. Correlations that make electrons heavier are left out.", "These are the figures of the magnetic order that is given, and can change much with that order.", "The remaining notes are on the crystal's structure and ground state.", "r²SCAN can give a metal moments that are too large, or that the real one lacks, and can choose the wrong order."], "caution": "Some of these results are doubtful; see the notes after them.", "values": {"plasma_frequency_eV": 0.48, "rms_fermi_velocity_1e5_m_per_s": 0.4, "resistivity_times_mean_free_path_1e-16_ohm_m2": 92.3, "lowest_plasma_frequency_eV": 0.18, "highest_plasma_frequency_eV": 0.58, "resistivity_times_mean_free_path_along_best_axis_1e-16_ohm_m2": 66.3, "resistivity_times_mean_free_path_along_worst_axis_1e-16_ohm_m2": 432, "spin_polarisation_of_current_percent": -100}, "structure": {"cell": {"a": 5.857, "c": 18.214}, "sites": [["Cs", "6c", 0, 0, 0.218], ["Na", "3a", 0, 0, 0], ["C", "6c", 0, 0, 0.4042], ["O", "18h", 0.1263, 0.8737, 0.5959]], "relaxed_in": "r²SCAN", "starting_structure": "a calculated one from the Alexandria database"}, "ground_state": {"method": "r²SCAN", "program": "dft", "energy_above_hull_meV_per_atom": 30, "magnetic_order": "ferromagnetic", "kind_of_order_is_decided_in_this_method": false}, "notes_on_the_results": {"notes": ["The plasma frequency is 0.58 eV in the ab plane and 0.18 along c, with a root mean square of 0.48.", "The resistivity times λ is 66.3 × 10⁻¹⁶ Ω m² in the ab plane and 432 along c, with a harmonic mean of 92.3.", "The mean plasma frequency is 0.00 eV for the majority spin and 0.48 eV for the minority spin, which add in squares. In these sums the two spins have 0.00 and 0.89 states per eV and atom. With one relaxation time, the current's spin polarisation is 100%, in favour of the minority spin.", "A plasma frequency under 0.2 eV may be mostly the k-mesh's noise.", "The remaining notes are on the crystal's structure and ground state.", "The magnetic order is undecided, since a rougher run with opposed spins, which are slight within the atomic spheres, ended near or below parallel spins and wasn't followed up.", "The ground state's Fermi level lies less than 0.1 eV above a gap of about 0.5 eV, with 1 electron between them for every 11 atoms, and about 0.2 eV below a gap of about 5.2 eV, with 1 hole between them for every 11 atoms. The crystal's carriers and moments are those of holes in its anions' p bands. A functional without exact exchange spreads such holes too far, and so can a hybrid on the same symmetric structure. A real crystal would probably trap them, on single anions or in bonds between two, and not be a magnetic metal."]}, "run_times": {"this_property": ["r²SCAN single point with band energies, 5 runs (11 atoms, 675 k-points, spin-polarised): from 15 s (bands at 55 k-points) to 32 s (bands at 320 k-points) on 16 vCPUs (Intel Xeon), summing to 2.0 min.", "BoltzTraP2, band interpolation and Boltzmann transport, 3 runs (11 atoms, 2 bands): from 2 s (55 irreducible k-points) to 3 s (366 irreducible k-points) on 4 vCPUs (AMD EPYC), summing to 7 s.", "Together these used 33 vCPU-minutes."]}}